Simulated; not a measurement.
{"what": "The passage of one Pt atom through graphene with a six-atom hole (one ring) whose 6 rim atoms are replaced by O.", "series": ["Metals through graphene with a six-atom hole (one ring) whose 6 rim atoms are replaced by O (the metal changes)", "Pt through openings in graphene (the opening changes)"], "method": "Plane-wave PAW DFT in our DFT code, with a smooth cutoff about 570 eV, Gaussian smearing of 0.05 eV, a dipole correction and a search for lower electronic states at each minimum and top. Structures, and every value that names no other method, are from r²SCAN+rVV10 on a shifted 2×2 k-mesh, at its own lattice constant. The values of HSE06+rVV10, rev-vdW-DF2, RPBE are single points at those structures, and not their own minima or saddles. HSE06's rVV10 has our DFT code's own fitted damping. RPBE has no dispersion. Each value under energies includes the change that r²SCAN+rVV10 gave on a shifted 4×4 k-mesh. The periodic cell is neutral, with one guest, and the sheet free-standing, with no substrate, metal film or field. Energies are static, with no zero-point or thermal terms, and with collinear spin and no spin–orbit coupling.", "search": "The learned potential PET-MAD-S 1.6 proposed the structures: it dropped the atom on up to ten spots of each face (or of one, where they're alike) and put it at 16 random places in the sheet, all within 3.4 Å of the defect's middle, and relaxed 7 ways through, of which 2 had their minima relaxed in DFT. The minima and tops given here were then relaxed in r²SCAN+rVV10, with every atom free and the cell fixed, the tops by a climbing elastic band. The atom was also dropped into the widest channel in r²SCAN+rVV10 itself. The path is the lowest over all those hops, which may be joined through copies by symmetry. Hops that looked far lower than the highest weren't climbed. No path was tried on which the atom stays behind in place of one of the sheet's, so a lower route may exist. The hops include a band down the opening's middle, which r²SCAN+rVV10 climbed with no proposal.", "lab_check": "The barriers are unchecked, as we found no measured one for a metal's passage through a known opening. Against related measurements, mostly on supported sheets or bulk crystals, r²SCAN+rVV10 missed two of our marks. Taking a top under the free atom's energy plus 0.3 eV as passable, it gave 4 of 5 reported outcomes (3 of them inferred with DFT's help), but not the only one that was blocked, Au at bilayer silica. For K on graphene it gave a binding 46% (0.46 eV) stronger, and a height just over 7% lower, than those on graphite, against marks of 25% and 7%. It met our marks on 6 bond lengths in graphene's holes (1.2% off on average; 4 are EXAFS fits of N-doped carbon powders) and on adatoms' sites and magnetism (5 of 6 right, but not Co's site).", "known_errors": "The search can miss a lower path or minimum. A second one, with other random starts and twice the effort, moved 5 of 58 random cases' barriers by over 0.1 eV: one down by 0.4 eV (53%), and four up by 8 to 14%. Another learned potential led DFT to a barrier over 0.1 eV lower in 2 of 27 (by 4 to 5%), and to such a deeper minimum in 1 of 28 (by 7% of its binding). Cells about twice as large moved 10 barriers by 0.05 eV on average (1.5% of their mean, but 45% of the smallest), and their binding energies by up to 7%, though the cases that depend most on the k-mesh weren't among them. In 4 cases VASP, on the same structures, differed by up to 0.02 eV in the barrier (at most 8%) and up to 0.13 eV in the binding energy (29% of that one).", "definitions": "A minimum counts if the guest has pulled none of the sheet's atoms from its place and lies within 4.2 Å of the defect's axis, or else only where no other was found. A landing is the lowest such one that an atom dropped from that side relaxed into, which can lie within the sheet, or at which the proposed paths stopped at over 0.5 Å from the middle on that side, if the way from there has the same top. A barrier is the path's top over that landing, so it leaves out the energy to get away again afterwards. The binding energy is the free atom's and the empty sheet's, less that of the deepest minimum that counts, which needn't lie on the path. A height is over the sheet's middle plane, as that lies about the atom. The solid metal is fcc Pt.", "empty_sheet": {"cell": "C60O6", "unstrained_lattice_constant_A": 2.455, "faces_are_alike": true, "widest_straight_channel_radius_to_the_nuclei_A": 2.83, "buckling_A": 0.0, "cell_moment_muB": {"r²SCAN+rVV10": 0.0, "HSE06+rVV10": 0.0, "rev-vdW-DF2": 0.0, "RPBE": 0.0}, "work_function_of_the_upper_face_eV": 4.06, "about": "This is the lowest form that was found from starts near the plain cut. One whose atoms have hopped to other sites could be lower.", "largest_move_as_the_opening_relaxed_A": 0.04}, "free_atom_moment_muB": {"r²SCAN+rVV10": 2.0, "HSE06+rVV10": 2.0, "rev-vdW-DF2": 2.0, "RPBE": 2.0}, "energies": {"barrier_from_above_eV": {"r²SCAN+rVV10": 2.04, "HSE06+rVV10": 2.2, "rev-vdW-DF2": 2.08, "RPBE": 2.02}, "binding_energy_eV": {"r²SCAN+rVV10": 2.59, "HSE06+rVV10": 2.34, "rev-vdW-DF2": 2.65, "RPBE": 1.92}, "top_over_the_free_atom_eV": {"r²SCAN+rVV10": -0.55, "HSE06+rVV10": -0.14, "rev-vdW-DF2": -0.57, "RPBE": 0.09}, "deepest_minimum_over_the_solid_metal_eV": {"r²SCAN+rVV10": 3.52}, "top_over_the_solid_metal_eV": {"r²SCAN+rVV10": 5.56}, "deepest_minimum_over_an_adatom_on_the_perfect_sheet_eV": {"r²SCAN+rVV10": -0.84, "HSE06+rVV10": -0.74, "rev-vdW-DF2": -0.8, "RPBE": -0.83}, "top_over_an_adatom_on_the_perfect_sheet_eV": {"r²SCAN+rVV10": 1.2, "HSE06+rVV10": 1.46, "rev-vdW-DF2": 1.28, "RPBE": 1.18}}, "agreement": {"barrier_from_above": "The 4 functionals span 0.18 eV (9% of r²SCAN+rVV10's value), and agree on the sign.", "binding_energy": "The 4 functionals span 0.73 eV (28% of r²SCAN+rVV10's value), and agree on the sign.", "top_over_the_free_atom": "The 4 functionals span 0.66 eV (120% of r²SCAN+rVV10's value), and differ in sign."}, "rates": {"about": "log₁₀ of the passages a second of an atom at the upper landing, by Arrhenius's law with an assumed, and not calculated, attempt frequency of 10¹³ per second. It leaves out getting away on the far side, and the atom's leaving by easier ways.", "at_100_C": {"r²SCAN+rVV10": -14.6, "HSE06+rVV10": -16.7, "rev-vdW-DF2": -15.1, "RPBE": -14.3, "spread_in_decades": 2.4}, "at_400_C": {"r²SCAN+rVV10": -2.3, "HSE06+rVV10": -3.5, "rev-vdW-DF2": -2.6, "RPBE": -2.1, "spread_in_decades": 1.3}}, "landing_from_above": {"height_A": 2.05, "nearest_neighbours_A": {"C": [2.01, 2.01]}, "guest_hirshfeld_moment_muB": 0.0, "guest_bader_charge_e": -0.07, "largest_move_of_a_sheet_atom_A": 0.3, "cell_moment_muB": {"r²SCAN+rVV10": 0.0, "HSE06+rVV10": 0.0, "rev-vdW-DF2": 0.0, "RPBE": 0.0}, "work_function_of_the_upper_face_eV": 4.13}, "top_of_the_path": {"height_A": -1.81, "nearest_neighbours_A": {"O": [1.88], "C": [1.88]}, "guest_hirshfeld_moment_muB": 0.0, "guest_bader_charge_e": 0.43, "sheet_bonds_opened": ["C–O from 1.39 to 2.60 Å"], "largest_move_of_a_sheet_atom_A": 1.39, "cell_moment_muB": {"r²SCAN+rVV10": 0.0, "HSE06+rVV10": 0.0, "rev-vdW-DF2": 0.0, "RPBE": 0.0}, "work_function_of_the_upper_face_eV": 4.29, "energy_of_bending_the_sheet_alone_eV": 4.42}, "path": {"about": "From above to below, in r²SCAN+rVV10, without the finer mesh. Energies count from the landing from above, and the images' include the smearing's entropy.", "steps": [{"minimum_eV": 0.0, "height_A": 2.05, "nearest_neighbours_A": {"C": [2.01, 2.01]}}, {"hop": "climbed", "top_eV": 1.38, "images_height_A": [2.05, 2.02, 2.11, 2.0, 1.96], "images_eV": [0.0, 0.1, 0.76, 1.38, 1.31], "images_cell_moment_muB": [0, 0, 0, 0, 0]}, {"minimum_eV": 1.31, "height_A": 1.96, "nearest_neighbours_A": {"C": [2.07, 2.07]}}, {"hop": "climbed", "top_eV": 1.85, "images_height_A": [1.96, 1.93, 1.88, 1.67, 1.17], "images_eV": [1.31, 1.85, 1.27, 1.16, 1.15], "images_cell_moment_muB": [0, 0, 0, 0, 0]}, {"minimum_eV": 1.15, "height_A": 1.17, "nearest_neighbours_A": {"C": [1.93, 2.13]}}, {"hop": "climbed", "top_eV": 1.61, "images_height_A": [1.17, 0.84, 1.09, 0.14, -0.48], "images_eV": [1.15, 1.31, 1.61, 1.36, 1.09], "images_cell_moment_muB": [0.0, 2.0, 0.0, 0.0, 0.0]}, {"minimum_eV": 1.09, "height_A": -0.48, "nearest_neighbours_A": {"O": [1.91], "C": [1.92]}}, {"hop": "climbed", "top_eV": 2.04, "images_height_A": [-0.48, -0.79, -1.58, -1.81, -1.64, -1.41, -1.11, -0.08, 0.48], "images_eV": [1.09, 1.26, 1.82, 2.04, 1.74, 1.56, 1.53, 1.34, 1.09], "images_cell_moment_muB": [0, 0, 0, 0, 0, 0, 0, 0, 0]}, {"minimum_eV": 1.09, "height_A": 0.48, "nearest_neighbours_A": {"O": [1.91], "C": [1.92]}}, {"hop": "a copy of another by symmetry", "top_eV": 1.61, "images_height_A": [0.48, -0.14, -1.09, -0.84, -1.17], "images_eV": [1.09, 1.36, 1.61, 1.31, 1.15], "images_cell_moment_muB": [0.0, 0.0, 0.0, 2.0, 0.0]}, {"minimum_eV": 1.15, "height_A": -1.17, "nearest_neighbours_A": {"C": [1.93, 2.13]}}, {"hop": "a copy of another by symmetry", "top_eV": 1.85, "images_height_A": [-1.17, -1.67, -1.88, -1.93, -1.96], "images_eV": [1.15, 1.16, 1.27, 1.85, 1.31], "images_cell_moment_muB": [0, 0, 0, 0, 0]}, {"minimum_eV": 1.31, "height_A": -1.96, "nearest_neighbours_A": {"C": [2.07, 2.07]}}, {"hop": "a copy of another by symmetry", "top_eV": 1.38, "images_height_A": [-1.96, -2.0, -2.11, -2.02, -2.05], "images_eV": [1.31, 1.38, 0.76, 0.1, 0.0], "images_cell_moment_muB": [0, 0, 0, 0, 0]}, {"minimum_eV": 0.0, "height_A": -2.05, "nearest_neighbours_A": {"C": [2.01, 2.01]}}], "higher_paths_tops_eV": [2.19, 2.19]}, "structures": {"about": "Cartesian positions in Å, from r²SCAN+rVV10, of the guest and of 24 of the sheet's atoms about its way.", "cell": [[14.728, 0.0, 0.0], [-7.364, 12.755, 0.0], [0.0, 0.0, 14.0]], "empty": ["C -1.21 3.51 0.00", "O 0.00 2.83 0.00", "C 2.43 -2.80 0.00", "O 2.45 -1.41 0.00", "O 2.45 1.41 0.00", "C 1.21 3.51 0.00", "C -6.12 0.71 0.00", "C -4.90 -2.83 0.00", "C -3.66 -3.53 0.00", "C -6.12 -0.71 0.00", "C -4.89 -1.40 0.00", "C -4.89 1.40 0.00", "C -3.64 0.70 0.00", "C -4.90 2.83 0.00", "C -1.23 -4.93 0.00", "C -2.43 -2.80 0.00", "C -1.21 -3.51 0.00", "C -3.64 -0.70 0.00", "O -2.45 -1.41 0.00", "O -2.45 1.41 0.00", "C -3.66 3.53 0.00", "C -2.43 2.80 0.00", "O 0.00 -2.83 0.00", "C 1.21 -3.51 0.00"], "landing_from_above": ["Pt -3.56 0.00 2.16", "C -1.21 3.52 -0.01", "O 0.00 2.83 -0.03", "C 2.43 -2.80 -0.03", "O 2.45 -1.41 -0.04", "O 2.45 1.41 -0.03", "C 1.21 3.51 -0.03", "C -6.12 0.72 0.05", "C -4.90 -2.83 0.02", "C -3.66 -3.54 0.02", "C -6.12 -0.72 0.05", "C -4.90 -1.43 0.10", "C -4.90 1.43 0.10", "C -3.61 0.75 0.29", "C -4.90 2.83 0.02", "C -1.23 -4.94 -0.01", "C -2.43 -2.82 -0.01", "C -1.21 -3.52 -0.02", "C -3.61 -0.75 0.29", "O -2.45 -1.44 -0.10", "O -2.45 1.44 -0.10", "C -3.66 3.54 0.02", "C -2.43 2.82 -0.01", "O 0.00 -2.83 -0.04", "C 1.21 -3.51 -0.03"], "top_of_the_path": ["Pt -2.82 -0.94 -2.35", "C -1.23 3.53 -0.09", "O -0.02 2.84 -0.14", "C 2.44 -2.83 0.14", "O 2.43 -1.43 0.08", "O 2.42 1.41 0.06", "C 1.20 3.52 -0.04", "C -6.17 0.73 0.04", "C -4.86 -2.78 -0.45", "C -3.59 -3.51 -0.39", "C -6.17 -0.68 -0.14", "C -4.96 -1.33 -0.50", "C -4.96 1.46 0.04", "C -3.77 0.83 -0.37", "C -4.93 2.86 0.17", "C -1.21 -5.00 0.25", "C -2.24 -2.96 -0.49", "C -1.15 -3.63 0.04", "C -3.91 -0.44 -0.89", "O -1.76 -1.88 -1.12", "O -2.55 1.49 -0.39", "C -3.68 3.56 0.07", "C -2.47 2.85 -0.13", "O 0.03 -2.91 0.10", "C 1.24 -3.55 0.18"]}, "run_times": ["relaxation with r²SCAN+rVV10 in our DFT code (2 atoms): 4 s on 8 vCPUs (AMD EPYC).", "starting structures, relaxed by the learned potential PET-MAD-S 1.6 (66 atoms): 47 s on 4 vCPUs (AMD EPYC).", "r²SCAN+rVV10 relaxations in our DFT code, with searches for lower electronic states, 13 runs (66 to 67 atoms): 65 to 501 s each on 16 vCPUs (AMD EPYC, Intel Xeon).", "a search for resting places and paths, by the learned potential PET-MAD-S 1.6 (67 atoms): 1,501 s on 8 vCPUs (AMD EPYC).", "r²SCAN+rVV10 climbing elastic band in our DFT code, with a search for lower electronic states at its top, 10 runs (67 atoms): 300 to 11,112 s each on 16 vCPUs (AMD EPYC, Intel Xeon).", "single points in our DFT code, with searches for lower electronic states, by r²SCAN+rVV10, rev-vdW-DF2, RPBE, 4 runs (1 to 67 atoms): 229 to 375 s each on 16 vCPUs (AMD EPYC).", "HSE06+rVV10 single point in our DFT code, started from r²SCAN+rVV10's, with searches for lower electronic states, 4 runs (1 to 67 atoms): 24 to 45 s each on one H200.", "single points in our DFT code, with searches for lower electronic states, by r²SCAN+rVV10 (66 atoms): 166 s on 16 vCPUs (Intel Xeon).", "r²SCAN+rVV10 relaxation of the solid metal in our DFT code (1 atoms): 10 s on 8 vCPUs (AMD EPYC)."]}